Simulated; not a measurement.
{"formula": "Cs4Ag2BiSb", "space_group": "Amm2", "property": "Mössbauer parameters", "of": {"nucleus": "121Sb"}, "method": {"name": "r²SCAN+rVV10", "program": "dft", "known_error": "In our tests its isomer shifts missed 16 measured ones by 0.5 mm/s on average, and its quadrupole couplings missed 83 measured ones of various elements, three of them Sb's, by 10% in the median."}, "notes": ["The parameters are for atoms at rest. Velocities are for the γ ray of 37.13 keV. The coupling is eQVzz, for the ground level's tabulated quadrupole moment Q of −543 mb (Stone, IAEA, INDC(NDS)-0833, 2021).", "The isomer shift is against InSb, from the density at the nucleus by a straight line that is fitted to the measured shifts of 16 sites. In our tests that line put InSb itself at +0.47 mm/s, and not at zero. How well it ranks similar crystals hasn't been tested.", "Spin–orbit coupling is left out, which can move the gradients at and beside Bi and Sb. In our tests it moved some heavy elements' by next to nothing, and Bi's in Bi₂Se₃ by over half.", "Where the asymmetry is near 1, the signs and Vzz's axis say little.", "The remaining notes are on the crystal's structure and ground state.", "The gap in r²SCAN+rVV10 is typically 20 to 30% too narrow, by our tests.", "With spin–orbit coupling a gap in r²SCAN+rVV10 is usually too narrow, so it needn't be nearer the real one than the gap without."], "structure": {"cell": {"a": 6.797, "b": 11.607, "c": 8.452}, "sites": [["Cs", "4d", 0, 0.1669, 0], ["Cs", "4e", 0.5, 0.1709, 0.3153], ["Ag", "4c", 0.2621, 0, 0.663], ["Bi", "2a", 0, 0, 0.4128], ["Sb", "2b", 0.5, 0, 0.9169]], "relaxed_in": "r²SCAN+rVV10", "starting_structure": "a calculated one from the Open Quantum Materials Database"}, "values": {"sites": {"Sb": {"isomer_shift_mm_per_s": 0.93, "quadrupole_coupling_mm_per_s": 4.66, "Vzz_1e21_V_per_m2": -10.6, "asymmetry": 0.88, "Vzz_axis": "along b"}}}, "ground_state": {"method": "r²SCAN+rVV10", "program": "dft", "energy_above_hull_meV_per_atom": 0, "magnetic_order": "none"}, "notes_on_the_results": {"notes": ["By Löwdin's projections, Sb's valence shell holds 1.62 s and 3.99 p electrons, of which the p orbital along the axis of Vzz holds 1.40 electrons, and the two across it 1.29 each on average. These counts move charge from anions to cations, so they compare only between sites with like neighbours, and to about 0.03 electron. In our tests an imbalance of under 0.2 electron followed the gradient poorly. In a few test crystals an s electron was worth about −19 mm/s of shift, and a p electron +1."]}, "run_times": {"this_property": ["r²SCAN+rVV10 single point with electric field gradients (8 atoms, 144 k-points): 48 s on 4 vCPUs (Intel Xeon).", "r²SCAN+rVV10 single point (8 atoms, 144 k-points): 64 s on 4 vCPUs (Intel Xeon).", "Together these used 7.5 vCPU-minutes."]}}